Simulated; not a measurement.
{"formula": "RbLi6IrO6", "space_group": "R-3m", "property": "Mössbauer parameters", "of": {"nucleus": "193Ir"}, "method": {"name": "r²SCAN", "program": "dft", "known_error": "These runs use the DFT code's usual PAW data, as the ground state did."}, "notes": ["The hyperfine field rests on the calculated magnetic order, leaves out its orbital and dipolar parts, which can be as large, and isn't given as a value. It has hardly been tested at this nucleus, and may be several times off.", "Spin–orbit coupling is left out, which can move the gradients at and beside Ir. In our tests it moved some heavy elements' by next to nothing, and Bi's in Bi₂Se₃ by over half.", "The gradients are those of the magnetic state, whose order, uneven filling of the orbitals or slight distortion can give a site a gradient or an asymmetry that the structure's symmetry forbids.", "The gradient at Ir depends on how its open d shell is filled, which spin–orbit coupling, left out here, can change. In our tests on four salts of Fe with nearly degenerate d orbitals, the splittings were mostly 1.6 to 3 times too large.", "The remaining notes are on the crystal's structure and ground state.", "The magnetic orders were compared without spin–orbit coupling, which is strong on Ir, and can change which is lowest.", "r²SCAN can choose the wrong magnetic order, or give one to a crystal that really has none."], "caution": "The crystal's structure or ground state is in some doubt; see the notes after the results.", "structure": {"cell": {"a": 8.209, "c": 7.169}, "sites": [["Rb", "3a", 0, 0, 0], ["Li", "18g", 0.3388, 0, 0.5], ["Ir", "3b", 0, 0, 0.5], ["O", "18h", 0.1176, 0.8824, 0.6545]], "relaxed_in": "r²SCAN", "starting_structure": "a calculated one, made by putting other elements into a structure from the Materials Project or the Crystallography Open Database and relaxing it with the learned potential PET-OMat"}, "values": {"sites": {"Ir": {"isomer_shift_mm_per_s": -0.15, "quadrupole_splitting_mm_per_s": 4.45, "Vzz_1e21_V_per_m2": 28.8, "asymmetry": 0.0, "Vzz_axis": "towards a neighbouring O", "contact_hyperfine_field_T": null}}}, "ground_state": {"method": "r²SCAN", "program": "dft", "energy_above_hull_meV_per_atom": 4, "magnetic_order": "antiferromagnetic"}, "notes_on_the_results": {"notes": ["The parameters are for atoms at rest. Velocities are for the γ ray of 73 keV. The splitting has the sign of eQVzz, for the ground level's tabulated quadrupole moment Q of +751 mb (Stone, IAEA, INDC(NDS)-0833, 2021).", "At Ir the calculation gives a contact hyperfine field of size 65.0 T.", "By Löwdin's projections in the DFT code, Ir's d orbitals hold 6.75 electrons, and dxy + dx²−y² − (dxz + dyz)/2 − dz² is +0.54, with z along the axis of Vzz. These counts move charge from anions to cations, so they compare only between sites with like neighbours, and to about 0.03 electron. A positive imbalance makes Vzz more positive, but uneven p orbitals, which aren't counted, often outweigh it.", "The isomer shift is against Ir metal, from the density at the nucleus by a straight line that is fitted to the measured shifts of 7 sites. So few sites make the known error itself unsure, and five of them are complex ions, which we calculated in salts of our own choice.", "The remaining notes are on the crystal's structure and ground state.", "The pattern of the opposed spins is in doubt, since the order that was lowest in rougher runs seems to lack a change of structure by which the ground state gained.", "A distortion to a lower symmetry strains the crystal by up to 1.2% and shifts atoms by up to 0.03 Å, which is averaged out in the structure that is given.", "Without a U, the gap in r²SCAN of a compound with moments on an open d shell can be several times too narrow.", "By the formula's charges, its Ir has four 5d electrons, and in an octahedron spin–orbit coupling usually leaves such an ion with no moment (J = 0). So the real crystal may well have no moments on Ir, and no order of them. In our tests K₂OsBr₆ and Ba₂YIrO₆ kept their moments even with the coupling, though both are really non-magnetic (Warzanowski et al., doi:10.1103/PhysRevB.108.125120, 2023; and Hammerath et al., arXiv:1707.06027, 2017)."]}, "run_times": {"this_property": ["r²SCAN single point with electric field gradients (28 atoms, 144 k-points, spin-polarised): 2.7 min on 4 vCPUs (Intel Xeon).", "r²SCAN single point (28 atoms, 144 k-points, spin-polarised): 25 s on 16 vCPUs (Intel Xeon).", "Together these used 18 vCPU-minutes."]}}